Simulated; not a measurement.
{"material": "amorphous La₂Si₂O₇", "defect": "P in place of Si", "method": "These results are calculated by density functional theory, in the hybrid HSE06 unless a key names another functional. The film is modelled by 6 periodic cells, with no surface, which were chosen from 8 for a low energy, a wide gap and few dangling bonds. First the learned potential PET-MAD-S 1.6 quenched them from the melt at about 70 K/ps, with springs to keep hot anions from pairing. r²SCAN then aged each by keeping whichever of over 100 local disturbances lowered it, and r²SCAN+rVV10 relaxed it to zero stress. Plain r²SCAN then relaxed its atoms once more. Each site is a random Si atom of a cell. The film only relaxes about the defect, and isn't melted or annealed with it, so an impurity that was there during growth may be bonded otherwise. Our plane-wave PAW DFT code relaxed each charge at fixed volume and spin, first in r²SCAN (500 eV) from distorted starts and from the neighbouring charges' structures, and then in HSE06 (450 eV) from the best of those, at Γ. Spin–orbit coupling and zero-point motion are left out. Charged cells have Kumagai and Oba's correction, and vertical levels that of Gake et al., both in our own code, with the film's dielectric constants from perturbation theory in r²SCAN, at Γ in one to three of its cells.", "known_error": "In our tests, mostly on vacancies, H and main-group guests in oxides and nitrides, a site's thermodynamic level in HSE06 moved by 0.05 eV in VASP at the same structures (root mean square), by 0.2 in a cell four times as large, and by 0.2 with 60% more starts, which moved a mean of six sites by 0.1. Most hardly moved, and a few by 1 eV or more. Those starts moved HSE06's vertical levels by 0.4 eV, and formation energies in both HSE06 and r²SCAN by 0.2, apart from two sites in Si₃N₄. Where we compared them, HSE06's gaps of such cells lay from about 1.5 eV under measured ones (SiO₂ and AlN) to about 1 over (Nb₂O₅), so whether a level near an edge is in a real film's gap isn't settled.", "check_against_measurements": "In HSE06, eleven vertical levels in amorphous oxides were 0.9 eV from measured absorption, photoemission and detrapping energies (root mean square), which misses our bar of 0.6, though an absorption also has the attraction that these leave out. The error in a change was 1.2 eV, against 2.1 for predicting none. HSE06's thermodynamic levels in two silicate glasses failed against redox potentials in melts: under 80% of pairs were in order, and changes were worse than predicting none. A melt compensates each charge and these cells don't, and the errors follow the defect's charge, by about 1 eV for each unit.", "definitions": "A level is the Fermi level at which two relaxed charges are equal in energy, whatever barrier lies between them. A vertical level keeps the atoms of its first charge, and has no attraction between electron and hole. Each method's edges are its own highest filled and lowest empty levels of the same cell with nothing added. They can be tail states, and they and the film's own traps can lie on the miscoordinated atoms that a fast quench leaves. U is the level at which a charge gains an electron less that at which it loses one. It is given only at sites where every carrier is on or beside the defect, and the spin on the P changes in both steps with no bond between anions made or broken, so its mean needn't be the difference of the mean levels. A carrier counts as spread if under about half of it lies in a sphere of 15 atoms' volume. So small a cell can't hold a shallow, hydrogen-like state. A state with no unpaired electron is spin-restricted. Each method has its own state of each charge, which is the lowest that it found, except that one with a spread carrier has to be 0.7 eV lower to count, and one with a carrier trapped elsewhere 0.5 eV. Charges that weren't tried can be lower, as the film itself can trap further carriers. A bond is any contact within 0.45 Å of the covalent radii's sum that no third atom bridges at over 80°. Formation energies have the Fermi level at the method's own valence edge, and exchange atoms with black P and Si. They leave out what the glass itself gained, where undoing the defect shows a gain. If the P held all the change, its formal valence would be the charge plus 4. An atom's spin or share is that in its Voronoi cell.", "charges_tried": ["+1", "0", "−1"], "site": "2 of 6", "place_angstrom": [11.28, 3.74, 9.22], "bonds_of_the_Si_that_was_there_in_r2scan": "O at 1.61, O at 1.61, O at 1.62, O at 1.67 Å", "the_host_cells_atoms_by_number_of_bonds_in_r2scan": {"La": {"6": 3, "7": 6, "8": 11}, "O": {"2": 3, "3": 46, "4": 21}, "Si": {"4": 20}}, "structure_before_relaxing_made_from_the_r2scan_host": {"lattice_angstrom": [[11.827, -0.189, -0.436], [-0.199, 11.083, 0.387], [-0.418, 0.364, 11.994]], "positions_angstrom": {"La1": [1.03, 6.84, 3.81], "La2": [10.43, 5.67, 6.01], "La3": [8.43, 5.66, 9.57], "La4": [3.99, 1.27, 1.88], "La5": [2.91, 9.39, 6.31], "La6": [5.82, 4.3, 0.14], "La7": [7.05, 10.59, 5.03], "La8": [8.84, 6.11, 2.24], "La9": [1.8, 6.75, 9.69], "La10": [2.69, 10.22, 9.88], "La11": [7.77, 9.98, 1.3], "La12": [11.55, 1.12, 1.29], "La13": [2.99, 3.25, 8.86], "La14": [9.23, 2.0, 6.92], "La15": [5.1, 6.84, 8.0], "La16": [2.03, 3.06, 4.61], "La17": [10.99, 10.38, 5.57], "La18": [5.8, 3.87, 4.61], "La19": [10.89, 8.59, 11.68], "La20": [8.29, 9.49, 8.28], "O21": [2.77, 7.09, 5.68], "O22": [8.95, 10.99, 6.29], "O23": [1.11, 5.15, 5.8], "O24": [4.07, 0.0, 7.26], "O25": [2.17, 2.31, 6.85], "O26": [2.13, 4.99, 2.81], "O27": [11.23, 2.18, 9.66], "O28": [1.05, 8.43, 1.99], "O29": [6.11, 4.75, 8.75], "O30": [0.45, 8.97, 9.79], "O31": [10.27, 4.05, 8.0], "O32": [6.45, 2.63, 1.75], "O33": [5.21, 0.39, 9.42], "O34": [1.73, 1.18, 9.04], "O35": [5.89, 10.26, 2.7], "O36": [4.79, 6.58, 1.01], "O37": [1.58, 9.41, 4.34], "O38": [9.56, 0.3, 8.83], "O39": [3.09, 4.09, 12.76], "O40": [-0.1, 6.92, 8.24], "O41": [9.83, 8.36, 1.66], "O42": [7.16, 8.4, 6.33], "O43": [2.78, 8.4, 11.36], "O44": [4.95, 7.71, 3.37], "O45": [5.21, 2.36, 7.78], "O46": [7.23, 3.42, 6.64], "O47": [10.95, 10.37, 3.06], "O48": [11.35, 2.41, 3.29], "O49": [6.78, 0.2, 7.2], "O50": [1.0, 4.36, 9.55], "O51": [6.89, 7.72, 9.32], "O52": [4.47, 0.16, -0.29], "O53": [9.88, 7.75, 9.54], "O54": [4.22, 6.35, 10.51], "O55": [8.41, 6.4, 4.69], "O56": [9.17, 1.73, 11.07], "O57": [7.08, 7.73, 1.85], "O58": [10.85, 7.92, 4.13], "O59": [8.65, 9.45, 3.68], "O60": [6.31, 5.38, 2.65], "O61": [6.08, 6.04, 5.99], "O62": [8.91, 3.49, 2.67], "O63": [4.16, 2.32, 3.9], "O64": [11.52, 1.29, 6.61], "O65": [6.67, 1.3, 11.32], "O66": [3.29, 8.36, 8.47], "O67": [7.57, 3.89, 11.29], "O68": [4.69, 9.82, 4.89], "O69": [1.9, 2.44, 2.27], "O70": [10.53, 5.81, 0.51], "O71": [3.0, 5.49, 7.84], "O72": [7.98, 9.22, 11.2], "O73": [10.54, 4.64, 10.42], "O74": [7.57, 2.56, 9.08], "O75": [4.69, 2.82, 10.55], "O76": [8.45, 6.34, 7.27], "O77": [5.42, 8.64, 11.3], "O78": [10.81, 5.09, 3.42], "O79": [3.41, 9.66, 2.52], "O80": [0.43, 6.75, 11.61], "O81": [10.78, 11.03, 11.55], "O82": [7.37, 1.86, 4.06], "O83": [1.22, 10.73, 7.26], "O84": [10.42, 8.93, 7.3], "O85": [7.2, 6.57, 11.58], "O86": [9.87, 3.5, 5.2], "O87": [1.48, 11.13, 2.13], "O88": [0.69, 4.02, 0.8], "O89": [3.65, 4.54, 5.53], "O90": [8.69, 1.0, 1.83], "Si91": [10.1, 8.98, 3.14], "Si92": [1.76, 9.68, 2.75], "Si93": [4.15, 7.63, 11.54], "Si94": [7.51, 6.82, 5.98], "Si95": [6.5, 3.36, 8.05], "Si96": [2.63, 5.58, 6.24], "Si97": [6.91, 8.04, 10.94], "Si98": [-0.56, 5.61, 12.13], "Si99": [1.21, 1.16, 7.49], "Si100": [10.27, 0.93, 10.11], "Si101": [10.29, 3.56, 3.65], "Si102": [7.83, 2.18, 2.52], "Si103": [4.75, 9.32, 3.36], "Si104": [7.74, 2.42, 10.74], "Si105": [2.14, 3.92, 1.61], "Si106": [5.8, 6.87, 2.28], "Si107": [11.1, 8.06, 8.48], "Si108": [5.38, 0.68, 7.8], "Si109": [5.1, 1.28, 10.8], "P110": [11.28, 3.74, 9.22]}}, "gap_in_hse06_ev": 5.89, "gap_in_r2scan_ev": 4.62, "levels": [{"charges": "+1/0", "above_valence_edge_in_hse06_ev": 5.53, "below_conduction_edge_in_hse06_ev": 0.36, "above_valence_edge_in_r2scan_ev": 4.14}, {"charges": "0/−1", "above_valence_edge_in_hse06_ev": 2.95, "below_conduction_edge_in_hse06_ev": 2.94, "above_valence_edge_in_r2scan_ev": 2.5}, {"charges": "+1/−1", "above_valence_edge_in_hse06_ev": 4.24, "below_conduction_edge_in_hse06_ev": 1.65, "above_valence_edge_in_r2scan_ev": 3.32}], "vertical_levels": [{"from_charge": "0", "to_charge": "+1", "above_valence_edge_in_hse06_ev": 1.07, "below_conduction_edge_in_hse06_ev": 4.83}, {"from_charge": "0", "to_charge": "−1", "above_valence_edge_in_hse06_ev": 5.26, "below_conduction_edge_in_hse06_ev": 0.63}, {"from_charge": "−1", "to_charge": "0", "above_valence_edge_in_hse06_ev": 0.8, "below_conduction_edge_in_hse06_ev": 5.09}], "u_by_charge_in_hse06_ev": {"0": -2.58}, "gained_by_the_glass_itself_in_hse06_ev": 0.04, "states_in_hse06": [{"charge": "+1", "unpaired_electrons": 0, "lowest_of_the_charges_tried_at_fermi_levels": "below 4.24 eV", "formation_energy_in_r2scan_ev": -0.33, "correction_included_in_hse06_ev": 0.12, "bonds_of_the_added_P": "O at 1.51, O at 1.51, O at 1.55, O at 1.59 Å", "unpaired_electrons_tried_in_either_method": [0], "starts": {"HSE06": 2, "r²SCAN": 7}, "largest_force_ev_per_angstrom": 0.047, "relaxed_positions_of_atoms_that_moved_over_0.15_angstrom": {"La2": [10.43, 5.8, 5.93], "O27": [11.33, 2.22, 9.81], "O31": [10.44, 3.83, 8.05], "O70": [10.43, 5.74, 0.37]}}, {"charge": "0", "unpaired_electrons": 1, "carriers": "on or beside the defect", "formation_energy_in_r2scan_ev": 3.82, "bonds_of_the_added_P": "O at 1.53, O at 1.54, O at 1.58 Å", "atoms_with_most_spin": [{"atom": "P110", "spin": 0.51}, {"atom": "O73", "spin": 0.15, "from_the_added_atom_angstrom": 2.5, "bonds": "Si at 1.59, La at 2.28 Å"}, {"atom": "O50", "spin": 0.12, "from_the_added_atom_angstrom": 1.5, "bonds": "P at 1.53, La at 2.43, La at 2.67 Å"}], "other_minima": [{"uncorrected_energy_over_this_in_hse06_ev": -0.49, "unpaired_electrons": 1, "carriers": "some trapped elsewhere in the film"}, {"uncorrected_energy_over_this_in_hse06_ev": 0.25, "unpaired_electrons": 1}], "unpaired_electrons_tried_in_either_method": [1], "starts": {"HSE06": 4, "r²SCAN": 17}, "largest_force_ev_per_angstrom": 0.02, "relaxed_positions_of_atoms_that_moved_over_0.15_angstrom": {"La1": [0.87, 6.78, 3.37], "La2": [10.54, 5.91, 5.86], "La12": [11.55, 1.08, 1.46], "La13": [3.08, 3.23, 8.7], "La16": [2.07, 3.21, 4.54], "La17": [10.84, 10.5, 5.61], "O21": [3.5, 7.13, 6.04], "O22": [8.84, 11.07, 6.42], "O23": [1.33, 5.59, 5.6], "O25": [2.08, 2.38, 6.73], "O26": [2.28, 5.01, 2.74], "O27": [11.41, 2.16, 9.84], "O28": [1.06, 8.63, 1.76], "O29": [6.0, 4.68, 8.63], "O31": [10.31, 3.95, 8.41], "O37": [1.71, 8.96, 4.22], "O41": [9.75, 8.53, 1.65], "O47": [11.04, 10.32, 3.18], "O48": [11.3, 2.34, 3.46], "O49": [6.67, 0.02, 7.26], "O50": [1.0, 4.23, 9.43], "O58": [10.78, 7.79, 3.99], "O59": [8.7, 9.54, 3.81], "O67": [7.39, 3.88, 11.18], "O70": [11.09, 6.15, 1.06], "O73": [9.94, 4.93, 11.11], "O76": [8.6, 6.26, 7.2], "O80": [0.17, 6.85, 11.35], "O81": [10.74, 11.13, 11.71], "O83": [1.15, 10.83, 7.03], "O86": [9.92, 3.61, 5.36], "O87": [1.57, 11.19, 2.55], "O88": [0.86, 4.24, 0.64], "Si96": [2.83, 5.7, 6.23], "Si98": [-0.62, 5.79, 12.24], "P110": [11.4, 3.69, 9.46]}}, {"charge": "−1", "unpaired_electrons": 0, "carriers": "on or beside the defect", "lowest_of_the_charges_tried_at_fermi_levels": "above 4.24 eV", "formation_energy_in_r2scan_ev": 6.32, "correction_included_in_hse06_ev": 0.06, "bonds_of_the_added_P": "O at 1.58, O at 1.59, O at 1.64 Å", "other_minima": [{"uncorrected_energy_over_this_in_hse06_ev": 0.06, "unpaired_electrons": 0}, {"uncorrected_energy_over_this_in_hse06_ev": 0.33, "unpaired_electrons": 0}], "unpaired_electrons_tried_in_either_method": [0, 2], "starts": {"HSE06": 3, "r²SCAN": 20}, "largest_force_ev_per_angstrom": 0.027, "relaxed_positions_of_atoms_that_moved_over_0.15_angstrom": {"La1": [0.97, 6.85, 3.57], "La3": [8.51, 5.7, 9.72], "La8": [9.07, 6.15, 2.24], "La14": [9.3, 2.01, 7.07], "La17": [10.88, 10.48, 5.54], "La19": [11.04, 8.74, 11.65], "O21": [3.35, 7.09, 6.05], "O23": [1.28, 5.42, 5.68], "O27": [11.17, 2.22, 9.43], "O28": [1.18, 8.7, 1.83], "O34": [1.77, 1.05, 8.92], "O37": [1.71, 9.12, 4.31], "O41": [9.8, 8.63, 1.5], "O43": [2.63, 8.25, 11.43], "O53": [9.84, 7.92, 9.51], "O54": [4.09, 6.25, 10.54], "O58": [10.77, 7.81, 3.83], "O67": [7.46, 3.87, 11.19], "O70": [11.45, 6.36, 1.29], "O71": [2.95, 5.35, 7.91], "O72": [7.74, 9.29, 11.11], "O73": [9.55, 5.45, 11.83], "O77": [5.21, 8.62, 11.18], "O78": [10.83, 4.99, 3.53], "O80": [0.02, 6.75, 11.32], "O81": [10.93, 11.23, 11.59], "O83": [1.21, 10.82, 6.95], "O85": [7.01, 6.61, 11.47], "O87": [1.61, 11.27, 2.54], "O88": [0.68, 4.21, 0.75], "Si92": [1.89, 9.73, 2.82], "Si96": [2.78, 5.61, 6.28], "Si97": [6.73, 8.08, 10.83], "Si98": [-0.71, 5.87, 12.45], "P110": [11.19, 3.86, 9.39]}}]}